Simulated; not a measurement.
{"formula": "PdS2", "space_group": "Pbca", "property": "band gap's change with temperature", "method": {"name": "the non-adiabatic theory of Allen, Heine and Cardona, with r²SCAN's electrons and harmonic phonons from displaced atoms in a supercell", "program": "VASP 6.6.1, with our DFT code for the Born charges and the electronic permittivity; phonopy 4.13.0 to test the phonons; and our own scripts for the force constants, the longest polar waves and Fröhlich's estimate", "known_error": "In our tests on tetrahedral group IV, III–V and II–VI semiconductors, 12 slopes near 300 K were typically 12% off measurement, mostly too gentle, and 15 zero-point shifts 40% off (most against the values in Miglio et al., arXiv:2011.12765), mostly too large in size, but other crystals may err far more: in LiH the method missed nearly all of the gap's measured fall from 0 to 300 K."}, "notes": ["The phonons were calculated in one supercell, of 96 atoms and with one wave vector for its electrons, and interpolated to a mesh of 14×14×10, with a correction for longer polar waves.", "Each shift, and each change of the cell, is from the static crystal, whose atoms are at rest. A band edge's shift is positive upward in energy. The edges' wave vectors are the ground state's, and a real or warm crystal may order its valleys otherwise. Excitons, spin–orbit coupling and the phonons' anharmonicity are left out.", "The vibrations are calculated without rVV10, in the cell that was relaxed with it.", "In our tests on layered HfS₂ and MoSe₂, the gap's fall from 0 to 300 K at a fixed lattice was a fifth and a half of the measured one (PMC9502516 and PMC8978178), and the expansion made both misses larger.", "Fröhlich's binding, αħω, is what the field of the polar phonons alone would give a carrier at its band edge, and is only for comparison. Its mass is the square of the mean of √m over directions and over the edge's bands, a polar phonon's energy from the edge.", "A band edge's k is in the reciprocal vectors of the cell that is given."], "caution": "Some of these results are doubtful; see the notes after them.", "values": {"slope_at_300_K_meV_per_K": null, "zero_point_shift_meV": null, "shift_at_300_K_meV": null}, "structure": {"cell": {"a": 5.479, "b": 5.562, "c": 7.512}, "sites": [["Pd", "4a", 0, 0, 0], ["S", "8c", 0.1049, 0.1104, 0.4175]], "relaxed_in": "r²SCAN+rVV10", "starting_structure": "a measured one from the Crystallography Open Database"}, "ground_state": {"method": "r²SCAN+rVV10", "program": "our DFT code", "energy_above_hull_meV_per_atom": 0, "band_gap_eV": 0.07, "magnetic_order": "none"}, "notes_on_the_results": {"notes": ["No value is given.", "In VASP's runs for the vibrations its gap is only 0.07 eV, which is under the 0.2 eV from which we trust the theory.", "The run's numbers follow all the same, and may be far off.", "At a fixed lattice, zero-point motion moves the valence edge (at Γ) by −3 meV and the conduction edge (at a point near k = (0.4, 0.46, 0)) by −30, and so the gap by −27.", "At 300 K these are −21, −72 and −51 meV.", "For comparison, the long-range field of polar phonons alone would bind a hole by 2 meV (α = 0.11, with ⟨√m⟩² = 0.87 electron masses), and an electron by 2 meV (α = 0.1, with ⟨√m⟩² = 0.54 electron masses).", "That is Fröhlich's αħω, with ε∞ = 12.5, ε₀ = 13.2 and a mean polar phonon of 17 meV.", "The phonons' mean energy is 30 meV.", "The atoms' root mean square displacements along one axis at 0 and 300 K are, in pm: S 5.0 and 10.3; Pd 3.9 and 10.4.", "The thermal expansion is left out, as the static cell or an expanded one came out with no gap.", "Without the expansion there are no totals.", "At a fixed lattice, the gap changes by −0.126 meV/K near 300 K.", "None of these shifts is settled.", "Halving that mesh moves the shifts at 0 and 300 K by 1 and 2 meV, and the slope by 0.01 meV/K.", "The conduction edge's shift was taken 0.05 Å⁻¹ from it, at the nearest point that the sums' meshes hold, which makes it less sure.", "The gap is narrower than any on which the supercell's one wave vector has been tested, so that may screen the vibrations wrongly.", "In VASP's runs for the vibrations, the gap between the wave vectors of the ground state's edges is 0.07 eV before any shift.", "The modes that slide and bend the layers are therefore rough, and so is the slope, which they feed.", "The remaining notes are on the crystal's structure and ground state.", "Learned potentials relaxed some other structures of this formula and put them higher, and DFT didn't calculate them, so one may still be lower.", "In r²SCAN+rVV10, a gap as narrow as this crystal's is often half the real one, or less."]}, "run_times": {"this_property": ["Our DFT code, r²SCAN single point (12 atoms, 96 k-points): 10 s on 4 vCPUs (Intel Xeon).", "Our DFT code, r²SCAN DFPT permittivity and Born charges with their ground state (12 atoms, 96 k-points, 384-point k-mesh for the field's response in a reduced basis): 1.8 min on 16 vCPUs (Intel Xeon).", "The learned potential PET-OMAD, relaxation, and quasi-harmonic phonons in supercells (12-atom unit cell): 1.7 min on 4 vCPUs (AMD EPYC).", "Our DFT code, r²SCAN+rVV10 single point, 4 runs (12 atoms, 200 k-points): 13 to 22 s each on 4 vCPUs (Intel Xeon), summing to 75 s.", "Our DFT code, r²SCAN+rVV10 single point with band energies, 4 runs (12 atoms): from 13 s to 33 s (both of those: 200 k-points, bands at 175 k-points) on 16 vCPUs (Intel Xeon), summing to 93 s.", "Our DFT code, r²SCAN+rVV10 single point with band energies, 2 runs (12 atoms, 96 k-points, bands at 1 k-point): 15 to 19 s each on 4 vCPUs (AMD EPYC)."]}}